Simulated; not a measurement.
{"formula": "LaMg2In2", "space_group": "P4/nmm", "property": "relaxed structure and formation energy", "method": {"name": "r²SCAN", "program": "dft", "known_error": "On alloys and other crystals with few anions or none in our tests, it missed measured formation enthalpies by 0.05 eV per atom and volumes by 1.5% on average. Its competing phases and elements may have used any of our builds. Put on one zero, their energies agreed within 0.13 meV per atom in nine of ten, but about one magnetic run in fifty ended in another state."}, "notes": ["A learned potential took the relaxation's first steps, and DFT finished it. No distortion of lower symmetry was looked for, except any that an order of spins or orbitals brings, so the crystal may be unstable against one.", "The hull is built from a list of measured and predicted phases of these elements, in the same method. Most of those were relaxed by a learned potential and then loosely by DFT, which in a few left the potential's cell as it was.", "The states at the Fermi level are averaged over about 0.1 eV.", "A label such as Mg1 counts that element's sites, in the structure's order.", "The formation energy is relative to double hcp La, hcp Mg and tetragonal In."], "structure": {"origin_choice": 2, "cell": {"a": 4.652, "c": 12.195}, "sites": [["La", "2c", 0.25, 0.25, 0.254], ["Mg", "2a", 0.75, 0.25, 0], ["Mg", "2c", 0.25, 0.25, 0.6378], ["In", "2b", 0.75, 0.25, 0.5], ["In", "2c", 0.25, 0.25, 0.859]], "relaxed_in": "r²SCAN", "before_relaxation": {"source": "a calculated one from the Alexandria database", "space_group": "P4/nmm", "origin_choice": 2, "cell": {"a": 4.665, "c": 12.224}, "sites": [["La", "2c", 0.25, 0.25, 0.2523], ["Mg", "2a", 0.75, 0.25, 0], ["Mg", "2c", 0.25, 0.25, 0.6392], ["In", "2b", 0.75, 0.25, 0.5], ["In", "2c", 0.25, 0.25, 0.8596]]}}, "values": {"formation_energy_eV_per_atom": -0.421, "energy_above_hull_meV_per_atom": 39, "cohesive_energy_eV_per_atom": 2.85, "band_gap_eV": 0.0, "states_at_fermi_level_per_eV_per_atom": 0.36, "unenhanced_sommerfeld_coefficient_mJ_per_K2_per_mol_of_atoms": 0.84, "density_g_per_cm3": 5.25, "volume_Å3_per_atom": 26.39, "magnetic_order": "none", "dimensions_of_bonding": 3, "is_polar": false, "nearest_neighbours_Å": {"Mg–In": 2.7, "La–Mg": 3.54}, "neighbours": {"La": "8 Mg (4 at 3.54 and 4 at 3.87 Å) and 8 In (4 at 3.57 and 4 at 3.80 Å)", "Mg1": "4 In at 2.89 Å, 4 Mg at 3.29 Å and 4 La at 3.87 Å [distorted cuboctahedron]", "Mg2": "5 In (1 at 2.70 and 4 at 2.87 Å) and 4 La at 3.54 Å", "In1": "4 Mg at 2.87 Å, 4 In at 3.29 Å and 4 La at 3.80 Å [distorted cuboctahedron]", "In2": "5 Mg (1 at 2.70 and 4 at 2.89 Å) and 4 La at 3.57 Å"}, "lowest_mixture_of_other_formulas": [{"formula": "La3Mg4In4", "space_group": "Immm", "share_of_atoms": 0.508, "formation_energy_eV_per_atom": -0.523, "structure_is_from": "Alexandria"}, {"formula": "La3Mg3In8", "space_group": "Immm", "share_of_atoms": 0.287, "formation_energy_eV_per_atom": -0.506, "structure_is_from": "Alexandria"}, {"formula": "Mg3In", "space_group": "Pm-3m", "share_of_atoms": 0.205, "formation_energy_eV_per_atom": -0.111, "structure_is_from": "the Materials Project"}], "energy_above_that_mixture_meV_per_atom": 12}, "notes_on_the_results": {"notes": ["The crystal lies 39 meV per atom above another structure of this formula, one from OQMD in space group I4/mmm. That structure has a formation energy of −0.460 eV per atom and 26.7 Å³ per atom, and is listed with 5 atoms in its primitive cell. On its own mesh of k-points, that structure's gap is zero in r²SCAN.", "No lower state came from starting with parallel or opposed spins."]}, "run_times": {"relaxation_and_ground_state": ["The learned potential PET-MAD, first guess at the structure, which DFT may not use (10 atoms): 14 s on 4 vCPUs (AMD EPYC).", "r²SCAN single point, 6 runs (10 atoms): from 13 s (128 k-points, light settings) to 38 s (128 k-points, spin-polarised, light settings) on 4 vCPUs (Intel Xeon), summing to 2.3 min.", "r²SCAN single point, 4 runs (20 atoms, 64 k-points, spin-polarised, light settings): 11 to 17 s each on 16 vCPUs (Intel Xeon), summing to 57 s.", "r²SCAN relaxation, 2 runs (10 atoms): 6 s (324 k-points, 4 steps) and 7 s (144 k-points, 5 steps) on 16 vCPUs (AMD EPYC).", "r²SCAN single point with band energies (10 atoms, 196 k-points, bands at 104 k-points): 9 s on 16 vCPUs (AMD EPYC).", "Together these used 31 vCPU-minutes."]}}